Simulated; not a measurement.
{"formula": "ZnP2", "space_group": "P4_32_12", "property": "shifts of the vibrations at Γ with pressure", "method": {"name": "harmonic modes at Γ, from force constants by perturbation theory in r²SCAN, in cells with 2% less and more volume, with the shape and atoms relaxed", "program": "The DFT code, with our own scripts for the modes and their slopes", "known_error": "In our tests on 14 insulators without moments, half of 62 measured slopes, all under 10 cm⁻¹ per GPa, were met within 0.4, and nine in ten within 1.1."}, "notes": ["A Grüneisen parameter is −d ln ν/d ln V, and a slope is that times the frequency over the bulk modulus, both at zero pressure and 0 K.", "In our tests, two codes' Grüneisen parameters differed by up to 0.15 for lines above 170 cm⁻¹, and mostly by up to 0.4 for those from 90 to 150, and none under 90 was compared. For a line near 90 cm⁻¹ that pressure softens fast, they were −5.9 and −4.4.", "Polar modes are taken at their transverse frequencies.", "The remaining notes are on the crystal's structure and ground state.", "The gap in r²SCAN is typically 20 to 30% too narrow, by our tests."], "values": {"highest_mode_slope_cm-1_per_GPa": 5.3, "highest_mode_gruneisen_parameter": 0.86, "least_gruneisen_parameter_of_modes_from_50_cm-1": -0.3, "modes": [{"frequency_cm-1": 60, "symmetry": "B1", "allowed_in": "Raman", "gruneisen_parameter": 0.4, "slope_cm-1_per_GPa": 0.3, "kinetic_energy_and_motion": "Zn 53%, P 47%"}, {"frequency_cm-1": 61, "symmetry": "B2", "allowed_in": "Raman", "gruneisen_parameter": 0.0, "slope_cm-1_per_GPa": 0.0, "kinetic_energy_and_motion": "Zn 57%, P 43%"}, {"frequency_cm-1": 61, "symmetry": "A1", "allowed_in": "Raman", "gruneisen_parameter": 0.0, "slope_cm-1_per_GPa": 0.0, "kinetic_energy_and_motion": "Zn 56%, P 44%"}, {"frequency_cm-1": 61, "symmetry": "A2", "allowed_in": "infrared", "gruneisen_parameter": 0.3, "slope_cm-1_per_GPa": 0.2, "kinetic_energy_and_motion": "Zn 51%, P 49%"}, {"frequency_cm-1": 89, "symmetry": "E", "allowed_in": "Raman and infrared", "gruneisen_parameter": -0.1, "slope_cm-1_per_GPa": -0.1, "kinetic_energy_and_motion": "Zn 57%, P 43%"}, {"frequency_cm-1": 103, "symmetry": "E", "allowed_in": "Raman and infrared", "gruneisen_parameter": 1.1, "slope_cm-1_per_GPa": 1.5, "kinetic_energy_and_motion": "Zn 68%, P 32%"}, {"frequency_cm-1": 112, "symmetry": "A1", "allowed_in": "Raman", "gruneisen_parameter": 0.3, "slope_cm-1_per_GPa": 0.5, "kinetic_energy_and_motion": "Zn 86%"}, {"frequency_cm-1": 115, "symmetry": "B2", "allowed_in": "Raman", "gruneisen_parameter": 0.2, "slope_cm-1_per_GPa": 0.4, "kinetic_energy_and_motion": "Zn 81%, P 19%"}, {"frequency_cm-1": 116, "symmetry": "E", "allowed_in": "Raman and infrared", "gruneisen_parameter": 0.8, "slope_cm-1_per_GPa": 1.1, "kinetic_energy_and_motion": "Zn 83%, P 17%"}, {"frequency_cm-1": 127, "symmetry": "B1", "allowed_in": "Raman", "gruneisen_parameter": 0.8, "slope_cm-1_per_GPa": 1.2, "kinetic_energy_and_motion": "Zn 89%"}, {"frequency_cm-1": 129, "symmetry": "E", "allowed_in": "Raman and infrared", "gruneisen_parameter": 0.9, "slope_cm-1_per_GPa": 1.5, "kinetic_energy_and_motion": "Zn 82%, P 18%"}, {"frequency_cm-1": 130, "symmetry": "A2", "allowed_in": "infrared", "gruneisen_parameter": 0.7, "slope_cm-1_per_GPa": 1.2, "kinetic_energy_and_motion": "Zn 82%, P 18%"}, {"frequency_cm-1": 130, "symmetry": "B2", "allowed_in": "Raman", "gruneisen_parameter": 0.9, "slope_cm-1_per_GPa": 1.5, "kinetic_energy_and_motion": "Zn 85%, P 15%"}, {"frequency_cm-1": 133, "symmetry": "E", "allowed_in": "Raman and infrared", "gruneisen_parameter": 0.6, "slope_cm-1_per_GPa": 0.9, "kinetic_energy_and_motion": "Zn 74%, P 26%"}, {"frequency_cm-1": 135, "symmetry": "A1", "allowed_in": "Raman", "gruneisen_parameter": 0.7, "slope_cm-1_per_GPa": 1.2, "kinetic_energy_and_motion": "Zn 83%, P 17%"}, {"frequency_cm-1": 137, "symmetry": "A1", "allowed_in": "Raman", "gruneisen_parameter": -0.3, "slope_cm-1_per_GPa": -0.6, "kinetic_energy_and_motion": "P 80%, Zn 20%"}, {"frequency_cm-1": 158, "symmetry": "E", "allowed_in": "Raman and infrared", "gruneisen_parameter": 0.0, "slope_cm-1_per_GPa": 0.0, "kinetic_energy_and_motion": "P 75%, Zn 25%"}, {"frequency_cm-1": 174, "symmetry": "B1", "allowed_in": "Raman", "gruneisen_parameter": 0.21, "slope_cm-1_per_GPa": 0.5, "kinetic_energy_and_motion": "P 64%, Zn 36%"}, {"frequency_cm-1": 185, "symmetry": "B1", "allowed_in": "Raman", "gruneisen_parameter": 1.37, "slope_cm-1_per_GPa": 3.3, "kinetic_energy_and_motion": "Zn 86%"}, {"frequency_cm-1": 207, "symmetry": "B2", "allowed_in": "Raman", "gruneisen_parameter": 1.21, "slope_cm-1_per_GPa": 3.3, "kinetic_energy_and_motion": "P 88%"}, {"frequency_cm-1": 231, "symmetry": "E", "allowed_in": "Raman and infrared", "gruneisen_parameter": 1.31, "slope_cm-1_per_GPa": 3.9, "kinetic_energy_and_motion": "Zn 51%, P 49%"}, {"frequency_cm-1": 236, "symmetry": "B2", "allowed_in": "Raman", "gruneisen_parameter": 1.37, "slope_cm-1_per_GPa": 4.2, "kinetic_energy_and_motion": "P 63%, Zn 37%"}, {"frequency_cm-1": 237, "symmetry": "A2", "allowed_in": "infrared", "gruneisen_parameter": 1.32, "slope_cm-1_per_GPa": 4.0, "kinetic_energy_and_motion": "Zn 51%, P 49%"}, {"frequency_cm-1": 248, "symmetry": "E", "allowed_in": "Raman and infrared", "gruneisen_parameter": 1.34, "slope_cm-1_per_GPa": 4.3, "kinetic_energy_and_motion": "P 58%, Zn 42%"}, {"frequency_cm-1": 250, "symmetry": "A2", "allowed_in": "infrared", "gruneisen_parameter": 1.66, "slope_cm-1_per_GPa": 5.4, "kinetic_energy_and_motion": "P 51%, Zn 49%"}, {"frequency_cm-1": 279, "symmetry": "A1", "allowed_in": "Raman", "gruneisen_parameter": 1.51, "slope_cm-1_per_GPa": 5.5, "kinetic_energy_and_motion": "P 76%, Zn 24%"}, {"frequency_cm-1": 283, "symmetry": "E", "allowed_in": "Raman and infrared", "gruneisen_parameter": 1.59, "slope_cm-1_per_GPa": 5.8, "kinetic_energy_and_motion": "P 80%, Zn 20%"}, {"frequency_cm-1": 286, "symmetry": "B1", "allowed_in": "Raman", "gruneisen_parameter": 1.63, "slope_cm-1_per_GPa": 6.0, "kinetic_energy_and_motion": "P 83%, Zn 17%"}, {"frequency_cm-1": 325, "symmetry": "A1", "allowed_in": "Raman", "gruneisen_parameter": 1.08, "slope_cm-1_per_GPa": 4.5, "kinetic_energy_and_motion": "P 86%"}, {"frequency_cm-1": 326, "symmetry": "E", "allowed_in": "Raman and infrared", "gruneisen_parameter": 1.08, "slope_cm-1_per_GPa": 4.5, "kinetic_energy_and_motion": "P 88%"}, {"frequency_cm-1": 331, "symmetry": "B1", "allowed_in": "Raman", "gruneisen_parameter": 0.94, "slope_cm-1_per_GPa": 4.0, "kinetic_energy_and_motion": "P 92%"}, {"frequency_cm-1": 335, "symmetry": "B1", "allowed_in": "Raman", "gruneisen_parameter": 1.15, "slope_cm-1_per_GPa": 5.0, "kinetic_energy_and_motion": "P 93%"}, {"frequency_cm-1": 338, "symmetry": "E", "allowed_in": "Raman and infrared", "gruneisen_parameter": 1.14, "slope_cm-1_per_GPa": 5.0, "kinetic_energy_and_motion": "P 96%"}, {"frequency_cm-1": 338, "symmetry": "B2", "allowed_in": "Raman", "gruneisen_parameter": 1.17, "slope_cm-1_per_GPa": 5.1, "kinetic_energy_and_motion": "P 87%"}, {"frequency_cm-1": 339, "symmetry": "A2", "allowed_in": "infrared", "gruneisen_parameter": 1.33, "slope_cm-1_per_GPa": 5.8, "kinetic_energy_and_motion": "P 87%"}, {"frequency_cm-1": 342, "symmetry": "A2", "allowed_in": "infrared", "gruneisen_parameter": 1.05, "slope_cm-1_per_GPa": 4.6, "kinetic_energy_and_motion": "P 98%"}, {"frequency_cm-1": 343, "symmetry": "E", "allowed_in": "Raman and infrared", "gruneisen_parameter": 1.13, "slope_cm-1_per_GPa": 5.0, "kinetic_energy_and_motion": "P 87%"}, {"frequency_cm-1": 360, "symmetry": "A1", "allowed_in": "Raman", "gruneisen_parameter": 1.35, "slope_cm-1_per_GPa": 6.3, "kinetic_energy_and_motion": "P 85%, Zn 15%"}, {"frequency_cm-1": 362, "symmetry": "E", "allowed_in": "Raman and infrared", "gruneisen_parameter": 1.37, "slope_cm-1_per_GPa": 6.4, "kinetic_energy_and_motion": "P 86%"}, {"frequency_cm-1": 363, "symmetry": "B2", "allowed_in": "Raman", "gruneisen_parameter": 1.39, "slope_cm-1_per_GPa": 6.5, "kinetic_energy_and_motion": "P 87%"}, {"frequency_cm-1": 421, "symmetry": "A1", "allowed_in": "Raman", "gruneisen_parameter": 1.24, "slope_cm-1_per_GPa": 6.8, "kinetic_energy_and_motion": "P 99%; stretches P–P"}, {"frequency_cm-1": 422, "symmetry": "E", "allowed_in": "Raman and infrared", "gruneisen_parameter": 1.25, "slope_cm-1_per_GPa": 6.8, "kinetic_energy_and_motion": "P 98%; stretches P–P"}, {"frequency_cm-1": 423, "symmetry": "B1", "allowed_in": "Raman", "gruneisen_parameter": 1.26, "slope_cm-1_per_GPa": 6.9, "kinetic_energy_and_motion": "P 97%; stretches P–P"}, {"frequency_cm-1": 452, "symmetry": "E", "allowed_in": "Raman and infrared", "gruneisen_parameter": 1.11, "slope_cm-1_per_GPa": 6.5, "kinetic_energy_and_motion": "P 99%; stretches P–P"}, {"frequency_cm-1": 452, "symmetry": "B2", "allowed_in": "Raman", "gruneisen_parameter": 1.11, "slope_cm-1_per_GPa": 6.5, "kinetic_energy_and_motion": "P 98%; stretches P–P"}, {"frequency_cm-1": 453, "symmetry": "A2", "allowed_in": "infrared", "gruneisen_parameter": 1.11, "slope_cm-1_per_GPa": 6.5, "kinetic_energy_and_motion": "P 100%; stretches P–P"}, {"frequency_cm-1": 464, "symmetry": "B1", "allowed_in": "Raman", "gruneisen_parameter": 1.1, "slope_cm-1_per_GPa": 6.6, "kinetic_energy_and_motion": "P 100%; stretches P–P"}, {"frequency_cm-1": 466, "symmetry": "E", "allowed_in": "Raman and infrared", "gruneisen_parameter": 1.11, "slope_cm-1_per_GPa": 6.7, "kinetic_energy_and_motion": "P 100%; stretches P–P"}, {"frequency_cm-1": 466, "symmetry": "A1", "allowed_in": "Raman", "gruneisen_parameter": 1.11, "slope_cm-1_per_GPa": 6.7, "kinetic_energy_and_motion": "P 100%; stretches P–P"}, {"frequency_cm-1": 468, "symmetry": "B2", "allowed_in": "Raman", "gruneisen_parameter": 0.86, "slope_cm-1_per_GPa": 5.2, "kinetic_energy_and_motion": "P 100%; stretches P–P"}, {"frequency_cm-1": 475, "symmetry": "E", "allowed_in": "Raman and infrared", "gruneisen_parameter": 0.86, "slope_cm-1_per_GPa": 5.3, "kinetic_energy_and_motion": "P 100%; stretches P–P"}, {"frequency_cm-1": 481, "symmetry": "A2", "allowed_in": "infrared", "gruneisen_parameter": 0.86, "slope_cm-1_per_GPa": 5.3, "kinetic_energy_and_motion": "P 100%; stretches P–P"}], "bulk_modulus_GPa": 77, "percent_change_of_axes_for_1_percent_of_volume": {"a": 0.34, "c": 0.33}}, "measured": ["Measured: bulk modulus 63.6 GPa (by ultrasound, on a single crystal).", "Measured: bulk modulus 62.91 GPa (listed as experimental)."], "structure": {"cell": {"a": 5.059, "c": 18.432}, "sites": [["Zn", "8b", 0.1374, 0.3457, 0.1991], ["P", "8b", 0.0087, 0.0178, 0.374], ["P", "8b", 0.1808, 0.6967, 0.441]], "relaxed_in": "r²SCAN", "starting_structure": "a measured one from the Crystallography Open Database"}, "ground_state": {"method": "r²SCAN", "program": "dft", "energy_above_hull_meV_per_atom": 0, "magnetic_order": "none"}, "notes_on_the_results": {"notes": ["A separate calculation of its harmonic spectrum, by frozen waves, found no imaginary mode at its own wavevectors."]}, "run_times": {"this_property": ["r²SCAN relaxation in a fixed cell, 5 runs (24 atoms, 98 k-points): from 14 s (1 step) to 28 s (4 steps) on 16 vCPUs (AMD EPYC), summing to 1.8 min.", "r²SCAN DFPT Γ-point phonons with their ground state, 3 runs (24 atoms, 32 k-points): 54 to 58 s each on 16 vCPUs (AMD EPYC), summing to 2.8 min.", "Together these used 73 vCPU-minutes."]}}